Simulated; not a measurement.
{"formula": "LaAuIn4", "space_group": "Cmcm", "property": "Bader charges", "method": {"name": "r²SCAN, with Bader's analysis of the density", "program": "our DFT code", "known_error": "In our tests on over 100 crystals, our DFT code's and VASP's mean charges of an element differed by 0.01 e in the median, and by about 0.3 e at most, in perchlorates, where our DFT code's match a calculation with all the electrons."}, "notes": ["Sites are numbered by element in the order of the structure's list, and are given only where an element's atoms differ by 0.05 e or more.", "A Bader charge is not an oxidation state: in a salt it's usually smaller, and in an alloy it also counts how the atoms share the space.", "Our own script averages the atoms' charges, and gives any maximum of the density on a bond between two like atoms of a non-metal or metalloid to those atoms.", "Electrons between the atoms, as in an electride, count as an atom's unless the density has a maximum there.", "The values leave out spin–orbit coupling."], "values": {"mean_charges_e": {"La": 1.4, "Au": -1.23, "In": -0.04}, "charges_of_unlike_sites_e": {"In1": -0.33, "In2": -0.11, "In3": 0.13}, "mean_basin_volumes_Å3": {"La": 25.0, "Au": 26.0, "In": 24.9}}, "structure": {"cell": {"a": 4.58, "b": 17.417, "c": 7.552}, "sites": [["La", "4c", 0, 0.3845, 0.25], ["Au", "4c", 0, 0.7264, 0.25], ["In", "4a", 0, 0, 0], ["In", "4c", 0, 0.5682, 0.25], ["In", "8f", 0, 0.18, 0.0474]], "relaxed_in": "r²SCAN", "starting_structure": "a calculated one from the Alexandria database"}, "ground_state": {"method": "r²SCAN", "program": "our DFT code", "energy_above_hull_meV_per_atom": 18, "magnetic_order": "none"}, "notes_on_the_results": {"notes": ["The remaining notes are on the crystal's structure and ground state.", "The crystal's relaxation began in space group P2_1/m with 12 atoms in the primitive cell, and ended within 0.03 Å of the higher symmetry of space group Cmcm."]}, "run_times": {"this_property": ["Our DFT code, r²SCAN single point with Bader charges (12 atoms, 330 k-points): 21 s on 16 vCPUs (AMD EPYC)."]}}